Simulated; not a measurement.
{"formula": "Cu3OF5", "space_group": "Pc", "property": "altermagnetism and spin splitting", "method": {"name": "r²SCAN", "program": "dft", "known_error": "Its classing of a given order agreed with a second analysis for all 137 antiferromagnets in our tests, and r²SCAN overstated the largest splitting by 40% in the one metal that we set against photoemission (Yang et al., arXiv:2405.12575)."}, "notes": ["The remaining notes are on the crystal's structure and ground state.", "r²SCAN can choose the wrong magnetic order, or give one to a crystal that really has none."], "caution": "The crystal's structure or ground state is in some doubt; see the notes after the results.", "structure": {"cell": {"a": 4.504, "b": 4.574, "c": 10.171, "beta": 111.66}, "sites": [["Cu", "2a", 0, 0.2186, 0], ["Cu", "2a", 0.3042, 0.2524, 0.3407], ["Cu", "2a", 0.6224, 0.2498, 0.657], ["O", "2a", 0.2662, 0.0883, 0.4983], ["F", "2a", 0.0146, 0.4202, 0.834], ["F", "2a", 0.3692, 0.4391, 0.1835], ["F", "2a", 0.5725, 0.0525, 0.8144], ["F", "2a", 0.7179, 0.4751, 0.5161], ["F", "2a", 0.9189, 0.0408, 0.155]], "relaxed_in": "r²SCAN", "starting_structure": "a calculated one from the Materials Project"}, "values": {"is_altermagnet": true, "largest_spin_moment_within_a_sphere_μB": 0.98, "wave_type": "d", "mean_splitting_in_the_top_1_eV_of_filled_states_eV": 0.029, "mean_splitting_in_the_bottom_1_eV_of_empty_states_eV": 0.048, "largest_splitting_in_those_filled_states_eV": 0.182, "is_clearly_below_other_sorts_of_order": true, "best_other_order_less_best_altermagnet_meV_per_magnetic_atom": 7.0}, "ground_state": {"method": "r²SCAN", "program": "dft", "energy_above_hull_meV_per_atom": 73, "magnetic_order": "antiferromagnetic"}, "notes_on_the_results": {"notes": ["In the calculated order, spins are parallel out to 3.23 Å, and opposed in all of the Cu1–Cu2 pairs at 3.28 Å and in all of the Cu1–Cu3 pairs at 3.42 Å. An element's sites are numbered as they come in the structure. The real crystal's pattern can be another.", "It is an altermagnet, of d-wave type. No translation or inversion takes one spin's atoms to the other's, but a glide reflection does. So the two spins' bands are split, with a sign that changes across two surfaces through Γ. Of the orders that were searched, the best that isn't an altermagnet lies 9.7 meV per Cu higher. An order that alternates from cell to cell is no altermagnet. For each of the 7 distinct ways to double the cell, the one that is most like this order was also run, with no atom moved from this order's own relaxed structure. The lowest of those, which alternates across the (001) planes, lies 7 meV per Cu higher. The energy that is given for the best other order counts the lowest of the doubled cells too.", "The splittings leave out spin–orbit coupling, and are between each band and the same band of the other spin at its k-point. A mean splitting is over a mesh of 1,009 k-points that is skewed to keep off the planes where symmetry allows no splitting. The largest splitting found in the top 1 eV of the filled states is 0.18 eV, between −0.62 and −0.44 eV from the valence top, at a point near k = (0.3, 0.17, 0.14). Bands are paired in order of energy, which understates a splitting where they cross. Here k is in the reciprocal axes of the conventional cell.", "The remaining notes are on the crystal's structure and ground state.", "Without a U, the gap in r²SCAN of a compound with moments on an open d shell can be several times too narrow."]}, "run_times": {"this_property": ["r²SCAN single point with band energies, 2 runs (18 atoms, 448 k-points, bands at 252 k-points, spin-polarised): 2.2 to 3.8 min each on 16 vCPUs (Intel Xeon).", "r²SCAN single point, 8 runs (spin-polarised): from 40 s to 83 s (both of those: 36 atoms, 64 k-points) on 16 vCPUs (Intel Xeon), summing to 8.2 min.", "Together these used 3.8 vCPU-hours."]}}